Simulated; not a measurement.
{"formula": "MgTiPt2", "space_group": "P4/mmm", "property": "plasma frequency and Fermi velocity", "method": {"name": "r²SCAN", "program": "The DFT code and BoltzTraP2 26.3.1", "known_error": "In our tests on 28 metals, its plasma frequencies missed the measured ones by 13% in the median and were mostly too high, most of all in the magnets Fe and FeSn, at 1.7 and 2.6 times the measured."}, "notes": ["BoltzTraP2 interpolated the bands from 1020 irreducible k-points. The sums over the Fermi surface are at 300 K, without spin–orbit coupling. The plasma frequency is Drude's, unscreened. All electrons are taken to have one mean free path λ, which isn't calculated. Correlations that make electrons heavier are left out.", "These are the figures of the magnetic order that is given, and can change much with that order.", "The remaining notes are on the crystal's structure and ground state.", "r²SCAN can give a metal moments that are too large, or that the real one lacks, and can choose the wrong order."], "caution": "The crystal's structure or ground state is in some doubt; see the notes after the results.", "structure": {"cell": {"a": 2.896, "c": 7.371}, "sites": [["Mg", "1a", 0, 0, 0], ["Ti", "1b", 0, 0, 0.5], ["Pt", "2h", 0.5, 0.5, 0.2545]], "relaxed_in": "r²SCAN", "starting_structure": "a calculated one from the Alexandria database"}, "values": {"plasma_frequency_eV": 4.42, "rms_fermi_velocity_1e5_m_per_s": 5.66, "resistivity_times_mean_free_path_1e-16_ohm_m2": 15.4, "lowest_plasma_frequency_eV": 4.21, "highest_plasma_frequency_eV": 4.8, "resistivity_times_mean_free_path_along_best_axis_1e-16_ohm_m2": 14.7, "resistivity_times_mean_free_path_along_worst_axis_1e-16_ohm_m2": 15.8}, "ground_state": {"method": "r²SCAN", "program": "dft", "energy_above_hull_meV_per_atom": 0, "magnetic_order": "antiferromagnetic", "kind_of_order_is_decided_in_this_method": false}, "notes_on_the_results": {"notes": ["The plasma frequency is 4.21 eV in the ab plane and 4.80 along c, with a root mean square of 4.42. On their own k-mesh, these sums have 0.36 states per eV and atom at the Fermi level.", "The resistivity times λ is 15.8 × 10⁻¹⁶ Ω m² in the ab plane and 14.7 along c, with a harmonic mean of 15.4.", "The remaining notes are on the crystal's structure and ground state.", "Learned potentials relaxed some other structures of this formula and put them higher, and DFT didn't calculate them, so one may still be lower.", "The magnetic order is undecided, since the lowest states are too close to rank with confidence."]}, "run_times": {"this_property": ["r²SCAN single point with band energies, 8 runs (8 atoms, 1,734 k-points, spin-polarised): from 17 s (bands at 320 k-points) to 33 s (bands at 510 k-points) on 16 vCPUs (AMD EPYC), summing to 3.0 min.", "BoltzTraP2, band interpolation and Boltzmann transport, 4 runs (8 atoms, 22 bands): from 25 s (77 irreducible k-points) to 39 s (1,020 irreducible k-points) on 4 vCPUs (AMD EPYC), summing to 2.1 min.", "Together these used 57 vCPU-minutes."]}}